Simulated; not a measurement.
{"formula": "Zn2HfCl8", "space_group": "C2/m", "property": "refractive index and optical absorption", "method": {"name": "r²SCAN+rVV10 by independent particles, moved to HSE06's gap, without excitons, local fields, phonons or spin–orbit coupling", "program": "dft", "known_error": "In our tests on 54 crystals with direct gaps over 1.2 eV, it missed the refractive index measured below the gap by 3% on average, while Abbe numbers were about a quarter too high, and absorption near the edge was often only half the measured."}, "notes": ["Local fields would lower the index and the absorption most for light polarised perpendicular to its chains.", "The onsets rest on HSE06's gap, which is too narrow in such halides, and leave out excitons, which lower a real edge and so take back part of that error. In our tests on five, that gap lay from 1.5 eV under the measured edge of absorption to 0.3 above it.", "Coordinates of k are in the reciprocal axes of the conventional cell.", "The remaining notes are on the crystal's structure and ground state.", "The gap of a halide in r²SCAN+rVV10 is typically 25 to 35% too narrow, by our tests."], "structure": {"cell": {"a": 12.315, "b": 7.308, "c": 8.24, "beta": 129.22}, "sites": [["Zn", "4i", 0.3448, 0, 0.3274], ["Hf", "2a", 0, 0, 0], ["Cl", "4i", 0.0249, 0, 0.3107], ["Cl", "4i", 0.4754, 0, 0.6817], ["Cl", "8j", 0.1899, 0.2377, 0.1597]], "relaxed_in": "r²SCAN+rVV10", "starting_structure": "a calculated one from the Alexandria database"}, "values": {"refractive_index_at_long_wavelengths": 1.79, "electronic_permittivity": 3.21, "refractive_index_at_589_nm": 1.83, "refractive_index_at_589_nm_by_polarisation": {"along b": 1.77, "at 17° from a": 1.84, "at 22° from c": 1.87}, "birefringence_at_long_wavelengths": 0.084, "birefringence_at_589_nm": 0.096, "abbe_number": 34, "onset_of_direct_absorption_at_1_per_μm_eV": 5.21, "onset_above_band_gap_eV": 0.4, "onset_of_direct_absorption_at_10_per_μm_eV": 5.56, "direct_absorption_at_589_nm_per_μm": 0, "efficiency_of_an_ideal_solar_cell_0.5_μm_thick_by_direct_absorption_percent": 0.0}, "ground_state": {"method": "r²SCAN+rVV10", "program": "dft", "energy_above_hull_meV_per_atom": 50, "magnetic_order": "none"}, "notes_on_the_results": {"notes": ["Every transition is moved up by 0.98 eV, which makes the least direct gap 4.83 eV, as in HSE06. The band gap in HSE06 is 4.81 eV, and without phonons nothing is absorbed between the two.", "The transition across r²SCAN+rVV10's least direct gap, at a point near k = (0.44, 0, −0.4), is forbidden or nearly so: its Kane energy 2|p|²/m is under 0.01 eV. The first transition at that point whose mean Kane energy is 1 eV or more lies 1.07 eV higher.", "Direct absorption that is under 1 per μm, but can still matter in a thick piece, begins at the least direct gap of 4.83 eV.", "Some polarisation reaches 1 per μm at 5.06 eV, and at 5.47 eV all of them do, a spread of 0.41 eV. The first polarisation lies at 24° from c and the last nearly perpendicular to the bc plane, 70° apart. In between, the strongest absorption falls back to 1.1 per μm, at 5.42 eV.", "Up to 12 eV, the mean ε₂, smoothed by 0.1 eV, has peaks of 4.2 at 6.0 eV and 4.9 at 10.3 eV."]}, "run_times": {"this_property": ["HSE06 single point with band energies (11 atoms, 3×3×3 k-mesh, bands at 7 k-points): 20 s on 16 vCPUs (Intel Xeon).", "r²SCAN+rVV10 single point with independent-particle optics (11 atoms, 4×4×4 k-mesh, 111 bands, k·p interpolation between the k-points): 71 s on 4 vCPUs (Intel Xeon).", "r²SCAN+rVV10 single point with independent-particle optics (11 atoms, 4×4×4 k-mesh, 1 k-point for the optics, 32 empty bands): 45 s on 4 vCPUs (Intel Xeon).", "Together these used 13 vCPU-minutes."]}}